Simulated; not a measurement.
{"formula": "Cs2SeO4", "space_group": "Pnma", "property": "dielectric response", "method": {"name": "r²SCAN perturbation theory, at 0 K", "program": "dft", "known_error": "In our tests against measurements, in r²SCAN, electronic permittivities of main-group and closed-shell compounds were typically 4% too high (65 crystals), and static ones under 20 were 4% off (85, mostly measured at room temperature)."}, "notes": ["The indices and the reflectance, at normal incidence, hold well below the gap and above the vibrations, and the polarisability is by Clausius and Mossotti's relation. A single permittivity is a mean over directions, and the single index and the reflectance follow from the mean electronic permittivity. The principal indices are listed lowest first, and the birefringence is their spread.", "Tensors have x along a and y in the plane of a and b, and a Born tensor is that of the atom at its site's listed position, with a row for each direction of the field. An element's sites are numbered in the structure's order.", "The listed frequencies are harmonic, at Γ and transverse, with each degenerate set given once. Stability away from Γ wasn't calculated.", "The remaining notes are on the crystal's structure and ground state.", "The gap in r²SCAN is typically 20 to 30% too narrow, by our tests."], "caution": "The crystal's structure or ground state is in some doubt; see the notes after the results.", "values": {"static_permittivity": 6.98, "electronic_permittivity": 2.57, "ionic_permittivity": 4.41, "refractive_index": 1.6, "principal_refractive_indices": [1.601, 1.603, 1.604], "birefringence": 0.003, "reflectance_below_the_gap": 0.054, "electronic_polarisability_Å3_per_formula_unit": 12.5, "static_permittivity_tensor": [[6.42, 0, 0], [0, 7.54, 0], [0, 0, 6.98]], "electronic_permittivity_tensor": [[2.57, 0, 0], [0, 2.57, 0], [0, 0, 2.56]], "born_charges_e": [{"site": "Cs1", "mean": 1.39, "tensor": [[1.35, 0, 0.01], [0, 1.39, 0], [0, 0, 1.43]]}, {"site": "Cs2", "mean": 1.33, "tensor": [[1.4, 0, 0], [0, 1.33, 0], [0.03, 0, 1.26]]}, {"site": "Se", "mean": 3.07, "tensor": [[3.02, 0, -0.02], [0, 3.13, 0], [0.04, 0, 3.05]]}, {"site": "O1", "mean": -1.47, "tensor": [[-1.21, 0, -0.22], [0, -1.19, 0], [-0.22, 0, -1.99]]}, {"site": "O2", "mean": -1.4, "tensor": [[-2.05, 0, 0.02], [0, -1.06, 0], [0, 0, -1.11]]}, {"site": "O3", "mean": -1.46, "tensor": [[-1.26, -0.24, 0.14], [-0.25, -1.8, 0.37], [0.1, 0.36, -1.32]]}], "infrared_active_frequencies_cm-1": [39, 54, 61, 62, 63, 63, 69, 79, 83, 88, 91, 92, 94, 100, 104, 110, 322, 323, 328, 393, 397, 401, 406, 412, 827, 828, 846, 848, 858, 865, 878], "permittivity_that_each_adds": [0.0, 0.04, 0.07, 0.1, 0.04, 0.36, 0.58, 0.33, 0.46, 0.19, 0.0, 0.22, 0.67, 0.54, 0.22, 0.06, 0.0, 0.0, 0.0, 0.1, 0.1, 0.11, 0.01, 0.0, 0.0, 0.0, 0.07, 0.07, 0.07, 0.0, 0.0], "other_optical_frequencies_cm-1": [32, 38, 43, 44, 49, 50, 50, 51, 51, 54, 54, 58, 65, 72, 74, 78, 81, 84, 86, 91, 92, 92, 95, 99, 102, 103, 104, 106, 110, 318, 323, 324, 328, 328, 397, 397, 402, 402, 403, 411, 422, 828, 828, 842, 848, 848, 848, 849, 865, 876], "highest_polar_longitudinal_frequency_cm-1": 892}, "measured": ["Measured: refractive index 1.595.", "Measured: refractive index 1.59 (at 589 nm)."], "structure": {"cell": {"a": 8.415, "b": 6.436, "c": 11.296}, "sites": [["Cs", "4c", 0.0114, 0.25, 0.2028], ["Cs", "4c", 0.3264, 0.25, 0.9094], ["Se", "4c", 0.2649, 0.25, 0.5808], ["O", "4c", 0.2011, 0.25, 0.4422], ["O", "4c", 0.4605, 0.25, 0.5858], ["O", "8d", 0.1955, 0.0405, 0.6477]], "relaxed_in": "r²SCAN", "starting_structure": "a measured one from the Crystallography Open Database"}, "ground_state": {"method": "r²SCAN", "program": "dft", "energy_above_hull_meV_per_atom": 0, "magnetic_order": "none"}, "notes_on_the_results": {"notes": ["Of the 4.41 that the ions add to the mean permittivity, 0.67 comes from the vibration at 94 cm⁻¹ (kinetic energy 40% Se, 34% O and 27% Cs), 0.58 from that at 69 cm⁻¹ (44% O, 44% Cs and 12% Se) and 0.54 from that at 100 cm⁻¹ (65% O, 18% Cs and 17% Se). The lowest vibration that adds 0.1 or more is at 63 cm⁻¹ (69% Cs and 26% O), and adds 0.36. The polar vibrations' mean frequency, weighted by what each adds and taken over inverse squares, is 86 cm⁻¹.", "The lowest optical vibration's kinetic energy is 70% Cs and 21% O, and the highest one's 78% O and 22% Se.", "The structure's symmetry forbids piezoelectricity.", "The remaining notes are on the crystal's structure and ground state.", "Learned potentials relaxed some other structures of this formula and put them higher, and DFT didn't calculate them, so one may still be lower."]}, "run_times": {"this_property": ["r²SCAN DFPT Γ-point phonons, permittivity and Born charges with their ground state (28 atoms, 18 k-points, further k-points of its own for the field's response): 3.7 min on 16 vCPUs (Intel Xeon)."]}}